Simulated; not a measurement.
{"formula": "HgCr2S4", "space_group": "Fd-3m", "property": "the optical frequencies, with the atoms that move in each", "method": {"name": "lattice dynamics at Γ, starting from the crystal as relaxed in rVV10", "program": "VASP 6.6.1", "run_in": "rVV10", "as_run": ["VASP calculated the vibrations at Γ from displacements in rVV10, for the relaxed crystal, in its magnetic order."], "in_general": "The harmonic frequencies at the zone centre of the primitive cell are calculated in the ground state's own method and magnetic order, for a metal or an insulator. They leave out the longitudinal shift, anharmonicity and the rest of the zone, so they can't show that a crystal is stable. Against 15 or more crystals' measurements, r²SCAN's and HSE06's highest frequency was typically 2 or 3% off, more if soft. Our DFT code gives the force constants, or VASP the forces on displaced atoms, from which our own scripts take them. The scripts impose the crystal's symmetry and the acoustic sum rule, and find the modes.", "caveats": ["The ground state's runs didn't search the filling of the open d or f shell, so a state of lower energy, perhaps with a gap, may have been missed."]}, "notes": ["VASP calculated the vibrations at Γ from displacements in rVV10, for the relaxed crystal, in its magnetic order."], "values": {"lowest_optical_vibration_at_Γ_in_cm⁻¹": 62, "highest_vibration_at_Γ_without_the_longitudinal_shift_in_cm⁻¹": 366}, "structure": {"origin_choice": 2, "cell": {"a": 10.384}, "sites": [["Hg", "8a", 0.125, 0.125, 0.125], ["Cr", "16d", 0.5, 0.5, 0.5], ["S", "32e", 0.2666, 0.2666, 0.2666]], "relaxed_in": "rVV10", "starting_structure": "a calculated one from the Materials Project"}, "notes_on_the_results": {"notes": ["Optical vibrations at Γ in cm⁻¹, each with the element that has the largest share of its kinetic energy: 62 (×3, 97% Hg), 71 (×3, 47% Hg), 122 (×3, 56% Cr), 194 (×2, 80% Cr), 220 (×3, 100% S), 224 (×3, 65% Cr), 239 (×2, 100% S), 256 (×3, 99% S), 276 (×3, 56% S), 280 (×2, 80% S), 291 (88% Cr), 300 (×3, 52% Cr), 318 (×3, 98% S), 338 (×3, 66% S), 359 (88% S), 366 (100% S).", "Each element's frequency in cm⁻¹, if one of its atoms moved in every primitive cell, all in step, with the other atoms held, as a root mean square over sites and directions: Hg 79, Cr 235 and S 266. The root mean square of all the frequencies at Γ, with the three acoustic ones as zero, is 239 cm⁻¹."]}, "run_times": {"this_calculation": ["VASP, rVV10 forces in one displaced cell for Γ phonons, 4 runs (14 atoms, 7×7×7 k-mesh, spin-polarised): 17 to 25 min each on 16 vCPUs, summing to 92 min."]}}